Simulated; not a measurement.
{"formula": "Y10SiSb5", "space_group": "Pmc2_1", "property": "relaxed structure and formation energy", "method": {"name": "r²SCAN+rVV10", "program": "dft"}, "notes": ["A learned potential took the relaxation's first steps, and DFT finished it. No distortion of lower symmetry was looked for, except any that an order of spins or orbitals brings, so the crystal may be unstable against one.", "The values with spin–orbit coupling rest on a further run, with no atom moved and the spins started along c. All the others leave it out.", "The hull is built from a list of measured and predicted phases of these elements, in the same method. Most of those were relaxed by a learned potential and then loosely by DFT, which in a few left the potential's cell as it was.", "In our tests the cohesive energies of 22 transition metals missed by 0.4 eV per atom on average, and a compound carries its elements' errors in proportion.", "The states at the Fermi level are averaged over about 0.1 eV.", "A label such as Y1 counts that element's sites, in the structure's order.", "Our list of phases has no other structure of this formula, so none was compared."], "caution": "Some of these results are doubtful; see the notes after them.", "structure": {"cell": {"a": 9.132, "b": 8.038, "c": 11.952}, "sites": [["Y", "2a", 0, 0.0885, 0], ["Y", "2a", 0, 0.21, 0.2884], ["Y", "2a", 0, 0.3905, 0.5828], ["Y", "2b", 0.5, 0.096, 0.9971], ["Y", "2b", 0.5, 0.2746, 0.283], ["Y", "2b", 0.5, 0.42, 0.5616], ["Y", "4c", 0.1877, 0.4381, 0.8534], ["Y", "4c", 0.2928, 0.063, 0.7182], ["Si", "2a", 0, 0.1703, 0.7682], ["Sb", "2b", 0.5, 0.3401, 0.8095], ["Sb", "4c", 0.2404, 0.3158, 0.1134], ["Sb", "4c", 0.2581, 0.1829, 0.459]], "relaxed_in": "r²SCAN+rVV10", "before_relaxation": {"source": "a guess, made by putting other elements into another crystal's structure, and relaxing or resizing it with learned potentials", "space_group": "Pmc2_1", "cell": {"a": 9.221, "b": 8.099, "c": 11.884}, "sites": [["Y", "2a", 0, 0.0809, 0], ["Y", "2a", 0, 0.2191, 0.2849], ["Y", "2a", 0, 0.3943, 0.5791], ["Y", "2b", 0.5, 0.0937, 0.9922], ["Y", "2b", 0.5, 0.2708, 0.2766], ["Y", "2b", 0.5, 0.424, 0.5548], ["Y", "4c", 0.1867, 0.4342, 0.8474], ["Y", "4c", 0.296, 0.0642, 0.717], ["Si", "2a", 0, 0.1553, 0.7617], ["Sb", "2b", 0.5, 0.3493, 0.8065], ["Sb", "4c", 0.241, 0.3126, 0.1077], ["Sb", "4c", 0.2581, 0.1866, 0.4555]]}}, "values": {"formation_energy_eV_per_atom": -1.07, "energy_above_hull_meV_per_atom": 5, "cohesive_energy_eV_per_atom": 4.96, "band_gap_eV": 0.0, "states_at_fermi_level_per_eV_per_atom": 0.68, "unenhanced_sommerfeld_coefficient_mJ_per_K2_per_mol_of_atoms": 1.6, "density_g_per_cm3": 5.78, "volume_Å3_per_atom": 27.41, "magnetic_order": "ferromagnetic", "kind_of_order_is_decided_in_this_method": false, "net_moment_μB_per_formula_unit": 1.28, "formation_energy_with_spin_orbit_eV_per_atom": -1.07, "band_gap_with_spin_orbit_eV": 0.0, "states_at_fermi_level_with_spin_orbit_per_eV_per_atom": 0.68, "dimensions_of_bonding": 3, "is_polar": true, "nearest_neighbours_Å": {"Y–Si": 2.84, "Y–Sb": 2.98}, "neighbours": {"Y1": "1 Si at 2.85 Å, 4 Sb (2 at 3.16 and 2 at 3.25 Å) and 4 Y (1 at 3.49, 1 at 3.58 and 2 at 3.73 Å)", "Y2 and Y7": "1 Si at 2.93 to 3.07 Å, 4 Sb at 3.00 to 3.52 Å and 7 Y at 3.40 to 3.81 Å", "Y3": "1 Si at 2.84 Å, 4 Sb (2 at 3.24 and 2 at 3.25 Å) and 5 Y (2 at 3.51, 2 at 3.68 and 1 at 3.81 Å)", "Y4": "5 Sb (1 at 2.98, 2 at 3.18 and 2 at 3.27 Å) and 7 Y at 3.49 to 3.97 Å", "Y5": "5 Sb (1 at 3.11 and 4 at 3.14 Å) and 7 Y at 3.40 to 3.76 Å", "Y6": "6 Sb at 3.03 to 3.58 Å and 2 Y at 3.53 and 3.61 Å", "Y8": "1 Si at 2.87 Å, 4 Sb at 3.12 to 3.51 Å and 8 Y at 3.40 to 3.93 Å", "Si": "7 Y at 2.84 to 3.07 Å", "Sb1": "8 Y (7 at 2.98 to 3.12 and 1 at 3.58 Å) [triangular dodecahedron]", "Sb2 and Sb3": "9 Y at 3.12 to 3.52 Å"}, "lowest_mixture_of_other_formulas": [{"formula": "Y5Sb3", "space_group": "P6_3/mcm", "share_of_atoms": 0.5, "formation_energy_eV_per_atom": -1.117, "structure_is_from": "the Materials Project"}, {"formula": "Y5SiSb2", "space_group": "Pnma", "share_of_atoms": 0.5, "formation_energy_eV_per_atom": -1.032, "structure_is_by_analogy": true}], "energy_above_that_mixture_meV_per_atom": 5}, "notes_on_the_results": {"notes": ["The formation energy is relative to hcp Y (ferromagnetic in r²SCAN+rVV10, unlike the real metal; the moments lower that metal by about 40 meV per Y atom), diamond Si and rhombohedral Sb.", "The relaxed crystal is itself among the listed phases, one built by analogy with a form of Er₁₀NiSb₅.", "The magnetic order is undecided, since the lowest states are too close to rank with confidence. DFT often gives a metal weak moments that the real one lacks, so this one's may not be real."], "on_the_method": {"known_error": "On compounds with a large volume per atom in our tests, it missed measured formation enthalpies by 0.06 eV per atom and volumes by 1.7% on average. Its competing phases and elements may have used any of our builds. Put on one zero, their energies agreed within 0.13 meV per atom in nine of ten, but about one magnetic run in fifty ended in another state."}}, "run_times": {"relaxation_and_ground_state": ["The learned potential PET-MAD, first guess at the structure, which DFT may not use (32 atoms): 10 s on 4 vCPUs (Intel Xeon).", "r²SCAN+rVV10 single point, 12 runs: from 31 s (32 atoms, 54 k-points, light settings) to 4.5 min (32 atoms, 96 k-points, spin-polarised) on 16 vCPUs, summing to 23 min.", "r²SCAN+rVV10 relaxation, 2 runs (32 atoms, 54 k-points): 57 s (4 steps) and 7.9 min (spin-polarised, 6 steps) on 16 vCPUs (Intel Xeon).", "r²SCAN+rVV10 single point with band energies (32 atoms, 96 k-points, bands at 72 k-points, spin-polarised): 4.9 min on 16 vCPUs (Intel Xeon).", "r²SCAN+rVV10 single point with density of states (32 atoms, 24 k-points, 192-point k-mesh for the density of states, spin-polarised): 2.1 min on 16 vCPUs (Intel Xeon).", "r²SCAN+rVV10+SOC single point with density of states (32 atoms, 24 k-points, 192-point k-mesh for the density of states): 6.2 min on 16 vCPUs (Intel Xeon).", "Together these used 12 vCPU-hours."]}}